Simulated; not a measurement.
{"formula": "Mg2Al4Si5O18", "space_group": "Cccm", "property": "doping limits", "method": {"name": "r²SCAN supercells of the charged native defects, at one k-point, corrected for their size, and set against HSE06's band edges", "program": "VASP 6.6.1, with our DFT code for the band edges and the permittivity, and pydefect 0.10.1 for the correction", "known_error": "Where two crystals' limits differed by 0.75 eV or more, the one with the lower value had reached the higher measured carrier density in 26 of 26 p-type pairs, mostly against three oxides, and 36 of 47 n-type ones, and in wide gaps the limits can be too hopeful by 0.7 eV or more."}, "notes": ["A limit is the Fermi level at which the first of these native defects costs nothing, and says nothing of whether a dopant dissolves or is shallow.", "Aligned by the mean electrostatic potential, HSE06's valence-band top lies 0.87 eV below r²SCAN's, and its conduction-band bottom 0.23 eV above r²SCAN's, whose gap is 5.63 eV with the supercell's settings. HSE06 can make a gap this wide too narrow, and both limits too hopeful. In our tests the limits were up to 0.7 eV too hopeful in main-group oxides and nitrides, and the gaps fell shortest in salts, while those of titanates and a tantalate were about right. The chemical potentials are bounded by the crystal's competing phases, calculated in our DFT code with r²SCAN at 0 K, and by O₂ at 1000 K and 1 bar, with free energies from CODATA and the NIST-JANAF tables. Any lower form of its own formula is ignored.", "The remaining notes are on the crystal's structure and ground state.", "The gap in r²SCAN is typically 20 to 30% too narrow, by our tests."], "caution": "The crystal's structure or ground state is in some doubt; see the notes after the results.", "values": {"host_band_gap_eV": 6.72, "p_type_limit_above_valence_band_eV": null, "n_type_limit_below_conduction_band_eV": null, "growth_for_these_limits": "the best for each doping", "are_only_lower_bounds": true}, "structure": {"cell": {"a": 9.721, "b": 17.09, "c": 9.37}, "sites": [["Mg", "8h", 0, 0.1624, 0.25], ["Al", "8k", 0.25, 0.25, 0.25], ["Al", "8l", 0.1916, 0.0508, 0], ["Si", "4a", 0, 0, 0.25], ["Si", "8l", 0.0781, 0.3071, 0], ["Si", "8l", 0.2381, 0.6355, 0], ["O", "8l", 0.0797, 0.6648, 0], ["O", "8l", 0.1851, 0.3774, 0], ["O", "8l", 0.2499, 0.5435, 0], ["O", "16m", 0.0836, 0.0625, 0.1511], ["O", "16m", 0.1028, 0.2524, 0.1413], ["O", "16m", 0.189, 0.1737, 0.3584]], "relaxed_in": "r²SCAN", "starting_structure": "a calculated one from the Materials Project"}, "ground_state": {"method": "r²SCAN", "program": "our DFT code", "energy_above_hull_meV_per_atom": 0, "magnetic_order": "none"}, "notes_on_the_results": {"notes": ["The limits are from vacancies of Mg, Al, Si and O; the vacancies of whole SiO₄ and Si₂O₇ ions; interstitial Mg, Al, Si and O; the antisites O on Mg, O on Al, O on Si, Mg on O, Al on O, Al on Mg, Si on O, Si on Mg, Si on Al, Mg on Al, Mg on Si and Al on Si. Of the sites of O, only three were calculated. Net charges are in brackets, with any spin. With its electrons paired, each is taken at its usual charges, or, if it has none, at growing charges of both signs, up to one that is too great for it, and beyond 4 only as far as its ions' full charges lead. Unpaired electrons are tried where one of those states has a level for them. A listed state needn't be the defect's stable one anywhere in the gap, and at a high charge may include carriers that the host traps beside it. No molecular ion was calculated as an interstitial. The supercell has 116 atoms, and its images lie 9.7 Å apart. There, at one mean-value k-point, away from Γ, VASP relaxed 211 defect structures with PBEsol, and then, with r²SCAN, each defect's best at each charge that it held. A relaxation stops, often at its first step in the second functional, once it is predicted to gain under 4 meV more in the first or 8 meV in the second, and that gain is counted. One that runs out of steps may have up to 50 meV left. The size correction (after Kumagai and Oba) uses a static permittivity of 4.4 to 5.0 by axis.", "p-type limit: not settled, since a calculation gave no energy for Si on Mg (2+), which might pin first. The structures that did settle put it at 2.06 eV or more, counted from the valence-band top into the gap. With the Fermi level at that value, Si on Al (+) costs nothing. This is with chemical potentials, counted from the elements at 0 K, of −5.17 eV for Mg, −6.64 eV for Al, −6.88 eV for Si and −1.10 eV for O, in equilibrium with O₂ gas at 1000 K and 1 bar, solid Al₂SiO₅ from the Materials Project and solid MgSiO₃ from the Materials Project.", "In that growth, with the Fermi level at the valence-band top, the formation energies, in the order in which the donors would pin it, are −2.06 eV for Si on Al (+), −1.44 eV for Al on Mg (+), −1.82 eV for interstitial Mg (2+), −0.80 eV for the O vacancy (2+), 0.93 eV for Mg on O (4+), 1.13 eV for interstitial Al (3+), 3.20 eV for the Si₂O₇ vacancy (6+), 2.22 eV for the SiO₄ vacancy (4+), 4.73 eV for the Si₂O₇ vacancy (5+, spin 1/2), 2.77 eV for interstitial Al (2+, spin 1/2), 4.28 eV for Mg on O (3+, spin 1/2), 6.02 eV for Si on O (4+), 3.14 eV for Mg on O (2+), 4.91 eV for Al on O (3+), 4.94 eV for the SiO₄ vacancy (3+, spin 1/2), 3.63 eV for interstitial Si (2+), 2.42 eV for interstitial Mg (+, spin 1/2), 7.29 eV for Si on O (3+, spin 1/2), 3.10 eV for the O vacancy (+, spin 1/2), 6.93 eV for Al on O (2+, spin 1/2), 8.79 eV for Si on O (2+), 6.77 eV for O on Al (+, spin 1), 6.96 eV for interstitial Si (+, spin 1/2), 7.04 eV for Mg on O (+, spin 1/2), 7.86 eV for O on Si (+, spin 1/2), 9.17 eV for Al on O (+) and 12.10 eV for Si on O (+, spin 1/2). Where a defect costs more at a greater charge, by these energies it never takes that charge with the Fermi level in the gap. For Al on O (5+) there is only a rough estimate from PBEsol, by which it would pin the Fermi level later. Si on Al (+) has 4 O at 1.61 to 1.66 Å, where Al had 4 O at 1.71 to 1.77 Å.", "n-type limit: not settled, since a calculation gave no energy for interstitial O (2−), which might pin first. The structures that did settle put it at 1.20 eV or more, counted from the conduction-band bottom into the gap. With the Fermi level at that value, Mg on Al (−) costs nothing. This is with chemical potentials, counted from the elements at 0 K, of −1.75 eV for Mg, −1.50 eV for Al, 0.00 eV for Si and −4.53 eV for O, in equilibrium with elemental Si, solid SiO₂ from the Materials Project and solid Al₂SiO₅ from the Materials Project.", "In that growth, with the Fermi level at the conduction-band bottom, the formation energies, in the order in which the acceptors would pin it, are −1.20 eV for Mg on Al (−), −1.01 eV for Al on Si (−), −1.01 eV for the Mg vacancy (2−), −0.01 eV for Mg on Si (2−), 0.21 eV for the Al vacancy (3−), 3.40 eV for O on Si (6−), 3.49 eV for O on Al (5−), 4.06 eV for the Si vacancy (4−), 5.16 eV for O on Si (5−, spin 1/2), 3.22 eV for O on Mg (3−, spin 1/2), 2.28 eV for Si on O (2−), 4.97 eV for O on Al (4−, spin 1/2), 3.33 eV for the Al vacancy (2−, spin 1/2), 7.53 eV for O on Si (4−), 5.76 eV for Al on O (3−), 5.83 eV for the Si vacancy (3−, spin 1/2), 7.96 eV for Mg on O (4−), 6.26 eV for O on Al (3−), 6.81 eV for Mg on O (3−, spin 1/2), 5.36 eV for Al on O (2−, spin 1/2), 5.43 eV for O on Mg (2−), 6.14 eV for Mg on O (2−), 9.43 eV for O on Si (3−, spin 1/2), 3.25 eV for Si on O (−, spin 1/2), 3.39 eV for the Mg vacancy (−, spin 1/2), 3.69 eV for Mg on Si (−, spin 1/2), 8.78 eV for O on Al (2−, spin 1/2), 4.88 eV for Mg on O (−, spin 1/2), 5.01 eV for Al on O (−), 12.25 eV for O on Si (2−), 9.30 eV for O on Mg (−, spin 1/2), 12.17 eV for O on Al (−) and 15.29 eV for O on Si (−, spin 1/2). Where a defect costs more at a greater charge, by these energies it never takes that charge with the Fermi level in the gap. For a lower form of the Si vacancy (4−) there is only a rough estimate from PBEsol, by which it would pin the Fermi level later. Mg on Al (−) has 4 O at 1.93 Å, where Al had 4 O at 1.76 Å.", "The Si₂O₇ vacancy (7+), interstitial Al (4+), interstitial Si (4+), interstitial Si (3+), O on Mg (2+), O on Mg (+), O on Al (3+), O on Al (2+), O on Si (2+), Mg on O (5+), Al on O (4+), Si on O (6+) and Si on O (5+) are left out, since each doesn't hold that charge here, and takes electrons from the valence band or from distant atoms. O on Al (6−), Si on O (4−) and Si on O (3−) are left out, since each doesn't hold that charge here, and gives electrons to the conduction band or to distant atoms. O on Mg (4−) is left out, since it gave no energy, so a limit may in truth lie deeper in the gap. Whether a defect holds a charge was tested only in PBEsol or r²SCAN, so a state that is left out might be held with the Fermi level between r²SCAN's band edge and HSE06's. One of the runs for each of O on Mg (2+), O on Si (2+), Mg on O (4+), Al on O (3+), Al on O (5+), Si on O (2+), Si on O (4+), O on Al (3−), O on Al (5−), O on Al (2−, spin 1/2), O on Si (2−), O on Si (4−) and O on Si (6−) gave no usable energy, so a cheaper form may have been missed. A hole or an electron in a wide orbital that is made of a band's own states is taken to move with that band's edge from r²SCAN to HSE06. The formation energies above include that change, which is 0.46 eV for Mg on O (2−).", "The remaining notes are on the crystal's structure and ground state.", "Learned potentials relaxed some other structures of this formula and put them higher, and DFT didn't calculate them, so one may still be lower."]}, "run_times": {"this_property": ["Our DFT code, r²SCAN single point (58 atoms, 16 k-points): 33 s on 4 vCPUs (AMD EPYC).", "Our DFT code, HSE06 single point with band energies (58 atoms, 8 k-points, bands at 1 k-point): 2.2 min on 32 vCPUs (AMD EPYC).", "Our DFT code, r²SCAN single point with band energies (58 atoms, 3×3×3 k-mesh, bands at 4 k-points): 15 s on 16 vCPUs (AMD EPYC).", "Our DFT code, r²SCAN DFPT Γ-point phonons, permittivity and Born charges with their ground state (58 atoms, 16 k-points, further k-points of its own for the field's response): 4.8 min on 16 vCPUs (AMD EPYC).", "pydefect, finite-size charge corrections, 240 runs: 2 to 4 s each on 4 vCPUs, summing to 11 min.", "Our DFT code, r²SCAN DFPT permittivity and Born charges with their ground state (58 atoms, 16 k-points, further k-points of its own for the field's response): 41 s on 16 vCPUs (AMD EPYC).", "Our DFT code, RPA@r²SCAN dielectric matrix at one q-point with its ground state (58 atoms, 1 k-point, 3,247 empty bands, 100 eV screening cutoff): 3.2 min on 16 vCPUs (AMD EPYC).", "Our DFT code, DD-RSH-CAM single point (58 atoms, 8 k-points): 2.5 min on 32 vCPUs (AMD EPYC).", "Our DFT code, DD-RSH-CAM's screened stand-in single point with band energies (58 atoms, 8 k-points, bands at 1 k-point): 2.7 min on 32 vCPUs (AMD EPYC).", "Its runs, timed or not, include those on the perfect crystal, and any on an element, but not those behind its hull of competing phases."]}}